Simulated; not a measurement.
{"property": "capture of carriers at a defect's level", "host": "monoclinic HfO₂", "formula": "HfO2", "space_group": "P2_1/c", "defect": "Sn on a site of Hf next to Zr on a site of Hf", "symbol": "Sn_Hf–Zr_Hf", "level": "(0/-1)", "series": ["Capture at the levels of Sn_Hf–Zr_Hf in monoclinic HfO₂", "Capture at the (0/-1) level of Sn_Hf in monoclinic HfO₂, alone and with a neighbouring defect", "Capture at the (0/-1) level of Zr_Hf in monoclinic HfO₂, alone and with a neighbouring defect"], "method": "Every value is calculated by DFT, and not measured, in our plane-wave PAW DFT code. Each is under its method's name: the screened hybrid HSE06; DD-r²SCAN, which is r²SCAN with a share of 1/ε∞ = 0.22 of unscreened exact exchange; the middle-range hybrid HISS; or plain r²SCAN, whose gap is too narrow. The cell has 144 sites, on r²SCAN's lattice, with one mean-value k-point and smooth cutoffs centred on 510 eV (HSE06 and HISS) and 540 eV (DD-r²SCAN and r²SCAN). Each charge's start came from a search of many sites, shapes and spins in r²SCAN and HSE06, on an earlier build. HSE06 relaxed those starts. To find two states that a downhill path joins, one charge's structure is then given the other charge and relaxed. Each method relaxed both states at those spins, and followed each along the line through the minima, with closed shells kept unpolarised. Lower electronic states were searched for at both minima's structures, and not at the other points. The points take a looser SCF tolerance than the default, which moved a test's energy by under 0.2 meV. Where the carrier leaves its orbital on the defect, the difference of the two curves is extended as a straight line. Levels have Kumagai and Oba's correction (Phys. Rev. B 89, 195205), and count from that method's own band edges. The ions beyond the cell are added, as a second vibration that a point charge displaces, to the relaxation energies, Huang–Rhys factors, light, barriers and cross-sections. Cross-sections follow Alkauskas, Yan and Van de Walle (Phys. Rev. B 90, 075202), on each method's anharmonic curves. All take HSE06's electron–phonon coupling with the bands within 26 meV of the edge, uncorrected for the cell's charge, and a point charge's Sommerfeld factor at HSE06's harmonic mean mass. That analysis is by our own code. There is no spin–orbit coupling, dispersion term, vibrational entropy or narrowing of the gap by vibrations.", "lab_check": {"result": "This kind missed most of the marks that were set before it was compared with measurements. Only its levels passed. The figures are HSE06's, mostly for Si, Ge and GaN, and no gate oxide or silicon nitride was checked.", "levels": "Passed in HSE06 and DD-r²SCAN, and missed in the other two. 55 of 57 were found, and missed by 0.13 eV on average (10% of the gap), and by up to 0.67. DD-r²SCAN's missed by 0.13, HISS's by 0.18 and r²SCAN's by 0.28. Differences within a host missed by 0.14 eV, which is 90% of their mean size, though those over 0.2 eV had the right sign in 93% of pairs. The only three in oxides (Ga₂O₃ and ZnO) were all about 0.4 eV too shallow (34 to 71% of their depth). HSE06's gaps of GaN and AlN are 8% too narrow, and the other hybrids' 5 to 16% too wide. Oxides' gaps may be further off.", "relaxation_energies": "Missed. 20 were too large by 0.17 eV on average (53% of the measured mean), as an offset and not a factor, and the other hybrids' were larger still. In GaN about 0.07 eV of that comes from how the measured ones are defined. Changes within a host were good to 28%, and those over 0.1 eV had the right sign in 96% of pairs. Ten phonon energies were 37% too low, largely as they leave out the ions beyond the cell.", "light": "Missed. All 16 energies were too low, by 0.45 eV on average (17%; DD-r²SCAN's missed by 12% and HISS's by 11%) and by up to 1.3 in ZnO, though changes over 0.2 eV within a host all had the right sign. Ten widths in GaN were within 11% on average, but their order was unreliable.", "cross_sections": "Missed badly. 30 of 44 got a value. The 16 that release under three times their relaxation energy were off by a median factor of 10, and by up to 10⁵. The other 14 were off by a median factor of about 6,000, and by up to 10¹⁰ or more, nearly all too low, as were all 7 at attractive centres.", "barriers": "Missed. The cross-sections' own had a value for only 11, which missed by 0.02 eV on average, or as much as their size. Of the 16 classical barriers on the curves, 8 were under 0.1 eV, and the rest were 0.12 to 2.3 eV. So a high barrier or a small cross-section here doesn't show that the real capture is slow."}, "known_error": "A random sample, of 69 levels of 25 defects, was repeated in HSE06 in a cell about twice as large, at one k-point. In gaps over 2 eV the levels moved by 0.3% of the gap on average, the relaxation energies by 1.5% of their mean and the barriers by 5% of theirs. In narrower gaps those were 1.3%, 7% and 27%, the last mostly in a few cases. Cross-sections typically moved under twofold, but at worst by over 10⁵ (in Ge). By the later, fuller set of those repeats, about one in nine distances between the minima, and one in seven Huang–Rhys factors, moved by 10% or more. Searching 26 crossings in all coordinates changed their barriers by about 20% of their mean, and lowered 5 by over 0.1 eV. In a small cell, VASP's HSE06 repeated 172 sums of the two relaxation energies to 0.3% of their mean in the wider gaps, and to 0.5% in the narrower. In one more it ended in another electronic state, and was 55% higher. A barrier that rests on an extended curve is rough. Searching 61 defects again, with three times the random moves, found a lower state at 7 of their 183 stable charges (4%).", "definitions": "Q is the mass-weighted distance along the straight line from the higher charge's minimum (x = 0) to the lower's (x = 1). A charge's relaxation energy is its energy at the other's structure above its own minimum. Its phonon energy is from the cell's curvature along Q about that minimum, and its Huang–Rhys factor counts the phonons in its relaxation. A barrier on the curves is the least classical energy at which the two states meet, with the carrier at its band's edge. Tunnelling or a crossing off the line can make a real activation energy far lower, and a repulsive centre's field adds to it. Marcus's is (released − λ)²/4λ, for the mean relaxation energy λ, where the two are within twofold. A capture is inverted if it releases more than the final charge's relaxation energy. Light's energies are vertical ones, between the level and that band's edge. They're given where they lie in the gap and both charges keep the carrier on the defect, and don't show that it glows. A width is at half height, for a Gaussian. It takes one vibration along the line for all those in the cell, and so is narrower than they would give wherever soft and stiff ones both take part. A cross-section is for direct capture by many phonons alone, into one final structure, and is the coefficient over √(3kT/m), with the density-of-states mass. It leaves out capture through excited or hydrogen-like states, other vibrations, Auger capture and light, so a real one can be far larger. The carrier is taken to be in its band, though many oxides trap holes by themselves. A host's atom between the sites, with an empty site beside it, has sometimes just swung aside by about 1 Å, with its bonds whole. A small v is a vacancy.", "notes_with_values_in_HSE06_unless_they_name_another_method": ["In this host HSE06 traps a hole with no defect, about 0.11 eV from its band's edge. So a defect binds one only by as much as its level is deeper than that.", "Some of these results are doubtful; see the notes after them."], "band_gap_eV": {"HSE06": 5.72, "DD-r²SCAN": 6.58, "HISS": 6.58, "r²SCAN": 4.59}, "level_above_valence_band_eV": {"HSE06": 4.77, "DD-r²SCAN": 5.34, "HISS": 5.55, "r²SCAN": 3.99}, "distance_between_the_minima_u½Å": {"HSE06": 1.99, "DD-r²SCAN": 2.09, "HISS": 2.16, "r²SCAN": 1.85}, "longest_move_of_an_atom_Å": {"HSE06": 0.19, "DD-r²SCAN": 0.2, "HISS": 0.21, "r²SCAN": 0.17}, "part_of_each_relaxation_energy_from_ions_beyond_the_cell_eV": 0.28, "states": [{"charge": 0, "net_spin_μB": 0, "structure_in_HSE06": "One Sn lies on a 7-fold site of Hf, with 7 O at 2.03 to 2.39 Å. One Zr lies on a 7-fold site of Hf, with 7 O at 2.04 to 2.26 Å. Those two atoms are 3.89 Å apart.", "relaxation_energy_eV": {"HSE06": 1.34, "DD-r²SCAN": 1.45, "HISS": 1.54, "r²SCAN": 1.19}, "phonon_energy_meV": {"HSE06": 52, "DD-r²SCAN": 52, "HISS": 53, "r²SCAN": 51}, "Huang_Rhys_factor": {"HSE06": 24.0, "DD-r²SCAN": 26.0, "HISS": 27.0, "r²SCAN": 21.0}}, {"charge": -1, "net_spin_μB": 1, "structure_in_HSE06": "One Sn lies on a 7-fold site of Hf, with 7 O at 2.06 to 2.51 Å. One Zr lies on a 7-fold site of Hf, with 7 O at 2.01 to 2.27 Å. Those two atoms are 3.87 Å apart.", "relaxation_is_a_rough_one_from_an_extended_curve_in": "HSE06, DD-r²SCAN, HISS and r²SCAN", "relaxation_energy_eV": {"HSE06": 1.09, "DD-r²SCAN": 1.15, "HISS": 1.25, "r²SCAN": 0.88}, "phonon_energy_meV": {"HSE06": 42, "DD-r²SCAN": 42, "HISS": 43, "r²SCAN": 41}, "Huang_Rhys_factor": {"HSE06": 22.0, "DD-r²SCAN": 24.0, "HISS": 26.0, "r²SCAN": 18.0}}], "electron_capture": {"reaction": "Sn_Hf–Zr_Hf(0) + e⁻ → Sn_Hf–Zr_Hf(-1)", "centre": "neutral", "energy_released_eV": {"HSE06": 0.95, "DD-r²SCAN": 1.24, "HISS": 1.03, "r²SCAN": 0.59}, "barrier_rests_on_an_extended_curve_in": "HSE06, DD-r²SCAN, HISS and r²SCAN", "barrier_on_the_curves_eV": {"HSE06": 0.01, "DD-r²SCAN": 0.0, "HISS": 0.01, "r²SCAN": 0.03}, "Marcus's_barrier_eV": {"HSE06": 0.01, "DD-r²SCAN": 0.0, "HISS": 0.02, "r²SCAN": 0.05}, "absorbed_light_that_frees_the_carrier_eV": {"HSE06": 2.3, "DD-r²SCAN": 2.69, "HISS": 2.57, "r²SCAN": 1.79}, "doubts_on_the_cross_section": "A value over 2.7e-14 cm² passes what s-wave scattering allows at 300 K, so it only shows that the capture is very fast.", "direct_multiphonon_cross_section_at_300_K_cm²": {"HSE06": 4.6e-14, "DD-r²SCAN": 5.9e-14, "HISS": 4e-14, "r²SCAN": 2.1e-14}, "its_range_among_the_hybrids_in_decades": 0.2, "in_HSE06": {"coupling_eV_per_u½Å": 0.072, "coupling_taken_at": "Sn_Hf–Zr_Hf(-1)", "Sommerfeld_factor_at_300_K": 1.0, "coefficient_at_300_K_cm³_per_s": 4.3e-07, "cross_section_cm²": {"150 K": 7.1e-14, "450 K": 3.4e-14}, "its_activation_energy_near_300_K_eV": -0.02}}, "hole_capture": {"reaction": "Sn_Hf–Zr_Hf(-1) + h⁺ → Sn_Hf–Zr_Hf(0)", "centre": "attractive", "energy_released_eV": {"HSE06": 4.77, "DD-r²SCAN": 5.34, "HISS": 5.55, "r²SCAN": 3.99}, "barrier_on_the_curves_eV": {"HSE06": "over 2.5", "DD-r²SCAN": "over 2.5", "HISS": "over 2.5"}, "Marcus's_barrier_eV": {"HSE06": "over 2.5", "DD-r²SCAN": "over 2.5", "HISS": "over 2.5", "r²SCAN": 2.12}, "emitted_light_eV": {"HSE06": 3.42, "DD-r²SCAN": 3.89, "HISS": 4.0, "r²SCAN": 2.8}, "its_width_at_0_K_eV": {"HSE06": 0.63, "DD-r²SCAN": 0.64, "HISS": 0.66, "r²SCAN": 0.61}, "doubts_on_the_cross_section": "In HSE06 the capture releases over three times its relaxation energy, where one vibration gives far too little, and other routes usually take over. An attractive centre often captures much faster through its hydrogen-like states.", "direct_multiphonon_cross_section_at_300_K_cm²": {"HSE06": "under 1e-24", "DD-r²SCAN": "under 1e-24", "HISS": "under 1e-24", "r²SCAN": "under 1e-24"}, "in_HSE06": {"coupling_eV_per_u½Å": 0.0088, "coupling_taken_at": "Sn_Hf–Zr_Hf(-1)", "Sommerfeld_factor_at_300_K": 15.0}}, "agreement_between_methods": {"the_level_lies": {"in the gap's upper half": "HSE06, DD-r²SCAN, HISS and r²SCAN"}, "the_lower_barrier_on_the_curves_is": {"the electron's": "HSE06, DD-r²SCAN, HISS and r²SCAN"}, "the_electron's_capture_is": {"not inverted": "HSE06, HISS and r²SCAN", "inverted": "DD-r²SCAN"}, "the_hole's_capture_is": {"inverted": "HSE06, DD-r²SCAN, HISS and r²SCAN"}, "range_of_λ_among_the_hybrids_as_percent_of_its_mean": 14}, "atoms_in_HSE06": {"orbital_that_takes_the_carrier": "By Löwdin's projections at x = 0.5 and one k-point, which can make like atoms differ, it has 44% on Sn1 (mostly s) and 6% on O4 (mostly p), and 5% on the half of the atoms that is furthest from the defect.", "bonds_and_near_distances_that_change_most_Å_from_0_to_-1": ["O6–Sn1 2.128 → 2.359", "O4–Sn1 2.097 → 2.302", "O10–Sn1 2.192 → 2.343", "Hf3–O4 2.294 → 2.159", "O13–Sn1 2.392 → 2.512", "Hf1–O6 2.274 → 2.196"], "columns": "atom | place at x = 0, in Å from the defect's middle | move to x = 1, in Å | moments at x = 0 and 1, in μB | Bader charges likewise", "nearest_atoms": ["Sn1 | -1.42 -1.31 0.24 | 0.06 0.01 -0.01 | 0.00 0.40 | 2.62 2.10", "Zr1 | 1.42 1.31 -0.24 | 0.02 0.02 -0.01 | 0.00 0.02 | 2.73 2.71", "O1 | 0.29 -2.36 0.49 | 0.09 0.00 0.02 | 0.00 0.06 | -1.35 -1.35", "O2 | -0.31 0.21 -0.54 | 0.03 0.10 -0.01 | 0.00 0.06 | -1.34 -1.33", "O3 | 0.26 2.83 0.48 | 0.02 0.04 -0.02 | 0.00 0.00 | -1.35 -1.35", "O4 | -2.10 -2.68 -1.19 | -0.06 -0.13 -0.12 | 0.00 0.08 | -1.38 -1.38", "O5 | -0.69 -0.61 2.09 | 0.01 0.01 0.05 | 0.00 0.04 | -1.35 -1.36", "O6 | -2.99 -0.18 1.14 | -0.12 0.10 0.12 | 0.00 0.05 | -1.39 -1.40", "O7 | 0.69 1.97 -2.13 | 0.02 0.02 -0.03 | 0.00 0.00 | -1.35 -1.36", "O8 | 2.11 -0.16 1.17 | 0.01 0.01 0.01 | 0.00 0.00 | -1.40 -1.41", "O9 | 3.01 2.44 -1.22 | 0.02 0.01 -0.01 | 0.00 0.00 | -1.40 -1.41", "O10 | -2.52 -2.82 1.39 | -0.08 -0.07 0.04 | 0.00 0.05 | -1.39 -1.39", "O11 | 2.54 -0.24 -1.45 | 0.00 0.00 0.00 | 0.00 0.00 | -1.41 -1.41", "O12 | 2.58 2.37 1.39 | 0.01 0.01 0.01 | 0.00 0.00 | -1.41 -1.41", "O13 | -2.62 -0.18 -1.50 | -0.04 0.05 -0.07 | 0.00 0.04 | -1.39 -1.39", "Hf1 | -1.87 0.89 2.80 | -0.03 0.00 0.01 | 0.00 0.01 | 2.77 2.76", "Hf2 | -4.10 -1.70 2.37 | 0.01 0.01 0.00 | 0.00 0.02 | 2.77 2.77", "Hf3 | -1.01 -4.28 -2.42 | -0.02 0.01 0.00 | 0.00 0.01 | 2.77 2.77"]}, "curves_in_HSE06": {"columns": "x | Q in u½Å | the cell's energy in eV above its own minimum, of Sn_Hf–Zr_Hf(0) | of Sn_Hf–Zr_Hf(-1). Brackets mark a point that the curve leaves out, as one charge's electrons are changing their state there or before it, and a dash one that wasn't obtained.", "points": ["-1.26 | -2.51 | 2.634 | –", "-0.96 | -1.91 | 1.429 | –", "-0.66 | -1.31 | 0.625 | –", "-0.35 | -0.69 | 0.161 | (1.166)", "0.00 | 0.00 | 0.000 | (0.751)", "0.25 | 0.50 | 0.075 | 0.452", "0.50 | 0.99 | 0.287 | 0.209", "0.75 | 1.49 | 0.620 | 0.053", "1.00 | 1.99 | 1.059 | 0.000", "1.41 | 2.79 | 1.972 | 0.141", "1.84 | 3.66 | 3.181 | 0.593", "2.30 | 4.57 | 4.680 | 1.390", "2.80 | 5.56 | 6.511 | 2.587"]}, "host_crystal": {"primitive_cell_Å": ["5.1136 0.0000 -0.0068", "0.0000 5.1816 0.0000", "-0.8647 0.0000 5.2237"], "supercell_matrix": [[-1, 2, -1], [1, 2, 1], [2, -1, -1]], "nearest_image_Å": 12.4, "means_over_directions_in_r²SCAN": {"optical_permittivity": 4.55, "static_permittivity": 17.6, "mean_longitudinal_optical_phonon_meV": 83}, "masses_of_one_band_and_valley_in_HSE06": {"electron": {"density_of_states": 1.6, "harmonic_mean": 1.3}, "hole": {"density_of_states": 3.1, "harmonic_mean": 2.7}}}, "notes_on_the_results": {"notes_with_values_in_HSE06_unless_they_name_another_method": ["Sn_Hf–Zr_Hf(-1) is never the lowest charge (a negative U), by at least 0.23 eV: 0 and -2 are equal at 4.54 eV from the valence band's edge."]}, "run_times": ["HSE06 relaxation and search for lower electronic states in our DFT code, 3 runs (144 atoms): 30 to 32 s each on one H100.", "HSE06 in our DFT code: both charges' relaxations, the points of both curves, and the searches for lower electronic states (144 atoms): 271 s on one H100.", "HSE06 relaxation of the perfect supercell, and band edges in the primitive cell, in our DFT code (144 atoms): 19 s on one H200.", "HSE06 electron–phonon couplings with the band edges in our DFT code (144 atoms): 165 s on one H100.", "DD-r²SCAN in our DFT code: both charges' relaxations, the points of both curves, and the searches for lower electronic states (144 atoms): 274 s on one H100.", "DD-r²SCAN relaxation of the perfect supercell, and band edges in the primitive cell, in our DFT code (144 atoms): 17 s on one H200.", "HISS in our DFT code: both charges' relaxations, the points of both curves, and the searches for lower electronic states (144 atoms): 253 s on one H100.", "HISS relaxation of the perfect supercell, and band edges in the primitive cell, in our DFT code (144 atoms): 49 s on one H200.", "r²SCAN in our DFT code: both charges' relaxations, the points of both curves, and the searches for lower electronic states (144 atoms): 1,069 s on 32 vCPUs (AMD EPYC 9755).", "r²SCAN relaxation of the perfect supercell, and band edges in the primitive cell, in our DFT code (144 atoms): 20 s on 32 vCPUs (AMD EPYC)."]}